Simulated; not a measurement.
{"material": "amorphous SiO₂/largely crystalline HfO₂ with an oxide layer of 50% Ca and 50% Pb", "family": "dipole layers between amorphous silica and largely crystalline hafnia", "design": {"dopant": "Ca", "codopant": "Pb", "share": 50}, "added_cations_1e14_per_cm2": {"Ca": 3.63, "Pb": 3.63}, "method": "Learned potentials made this structure. NEP89 quenched the two films, and PET-MAD relaxed them, and then, with every mass set to 25 u, melted the middle of the stack at 5000 K, held it at 3200 K for 4.5 ps, cooled it to 1400 K in 9 ps and then to 100 K, and relaxed it. r²SCAN at 500 eV (PAW, Γ point, dipole correction) then relaxed it for up to 12 steps, towards 0.12 eV/Å. Atoms tagged 0 stayed where the potentials put them, and those tagged 2 moved as one body. The undoped stacks' and crystalline oxides' values were calculated beforehand in the DFT code, with the same PAW files. A threshold shift is the vacuum step of a blank, which is the same stack with a layer of HfO₂, less this stack's.", "check_against_measurements": "This method missed its check: for six elements, differences between mean shifts were 0.32 V off, where 0.25 was allowed and predicting no change gives 0.44. That supports a large change's direction, and not its size. The other quantities are unchecked. No measured shift was compared for Ca. No measured shift was compared for Pb.", "limits": "There is no silicon channel, gate metal or fixed charge, and the layer was put at the interface by hand. The potentials have no explicit long-range electrostatics. PET-MAD's energies favour large dipoles more than r²SCAN's do, so it probably exaggerates differences between layers. The slab's free faces can set its gap. The melt's height is fixed by an assumed volume for each oxide, which the added thickness mostly repeats.", "note": "This is one small glass. Its step scatters from glass to glass by 0.6 to 1.2 V, depending on the layer, so only the mean of many is a prediction. A state's shares are as the DFT code divides it among the atoms, and another division would give other shares.", "zero_of_the_shifts": "The blank only adds HfO₂ to HfO₂, which should shift nothing, yet its vacuum step lies 0.26 ± 0.05 V from that of the stack with no layer, for an unknown cause. So the zero of these shifts is unsure by about that much, and those from the blank were mostly more negative than the measured ones.", "threshold_shift_of_all_cells_V": {"mean": -0.841, "standard_error": 0.073, "cells": 128, "mean_from_the_stack_with_no_layer": -0.576}, "r2SCAN": {"vacuum_step_hafnia_less_silica_eV": -1.183, "slab_gap_eV": 0.939, "highest_filled_state_shares": {"O": 0.35, "Si": 0.65, "Hf": 0.0, "Pb": 0.0, "Ca": 0.0}, "lowest_empty_state_shares": {"O": 0.64, "Si": 0.01, "Hf": 0.06, "Pb": 0.3, "Ca": 0.0}, "threshold_shift_V": -0.723, "largest_force_left_eV_per_angstrom": 0.136, "dopants": {"Ca": {"effective_coordination_number": 5.06, "oxygen_bond_angstrom": 2.335, "share_of_its_oxygens_on_Si": 0.28, "share_of_its_oxygens_on_Hf": 0.78}, "Pb": {"effective_coordination_number": 3.64, "oxygen_bond_angstrom": 2.258, "share_of_its_oxygens_on_Si": 0.5, "share_of_its_oxygens_on_Hf": 0.5}}, "Si_O_Si_bridges": 42, "oxygens_on_one_Si": 10, "O_O_bonds": 0}, "structure_from_the_learned_potentials": {"cell_angstrom": [10.5, 10.5, 29.0], "elements": "O O O O O Si O Si O O O O Si O Si O Si O Si O O O O Si O Si Si Si O Si O O O Si O Si Si O Si Si O O Si O O Si O Si O O O O O O O Si Si O O O O Si O O O O O O Si O O Si O Hf O O O O Hf Hf O O Hf O O Hf O O Hf O Hf O O O O O Hf O Hf O O O O O O O Hf O O O Hf Hf Hf O O Hf O Hf Hf O O O Hf Hf Hf O O O O O O Hf Hf Hf O O Hf O O O O O O Hf Pb Ca Ca Pb O O O Pb O O O Ca Pb O Ca O", "tags": "0001011101010110011000000001011011100000001011011100110001011111101111011222212112112211212122221211222212212112211212122211112221121112111112121111111111111111", "positions_angstrom": [[1.98, 3.914, 7.844], [7.871, 2.614, 7.962], [5.545, 5.747, 6.466], [7.249, 5.836, 10.231], [4.013, 0.08, 5.886], [1.762, 0.111, 12.827], [3.399, 2.994, 10.57], [2.829, 3.053, 12.162], [9.98, 6.447, 5.084], [9.37, 1.906, 12.84], [4.756, 4.007, 8.234], [9.63, 0.708, 15.291], [0.583, 4.335, 8.574], [6.673, 9.062, 10.204], [3.762, 6.861, 10.951], [0.914, 9.46, 8.824], [7.845, 2.907, 6.347], [3.915, 3.235, 13.31], [2.151, 10.415, 9.461], [8.814, 4.104, 5.826], [8.344, 1.584, 5.512], [6.611, 7.559, 8.143], [1.002, 4.284, 5.431], [5.262, 9.753, 6.502], [1.362, 9.98, 6.31], [8.335, 0.04, 6.034], [10.143, 5.045, 5.925], [9.422, 0.694, 11.77], [5.351, 8.254, 5.879], [7.202, 4.42, 10.956], [0.297, 10.327, 12.025], [2.798, 0.661, 8.138], [1.758, 4.31, 12.184], [7.011, 9.156, 11.831], [1.592, 10.306, 14.396], [9.176, 7.733, 5.723], [5.084, 4.227, 6.664], [10.095, 8.07, 7.02], [2.203, 3.553, 6.256], [0.196, 9.522, 7.375], [6.27, 3.27, 6.096], [4.989, 9.603, 8.089], [9.433, 2.082, 14.49], [9.394, 0.018, 7.289], [9.173, 1.129, 10.183], [4.527, 3.943, 9.87], [2.123, 1.965, 5.951], [4.306, 8.85, 13.078], [8.113, 10.303, 12.068], [7.249, 4.468, 12.569], [6.756, 10.362, 6.373], [8.835, 9.25, 5.105], [4.296, 7.844, 9.748], [4.346, 8.734, 14.628], [10.26, 2.956, 8.747], [2.582, 0.539, 6.538], [6.294, 7.138, 6.596], [5.666, 9.635, 12.551], [7.734, 7.048, 5.915], [10.198, 6.112, 12.047], [8.463, 3.553, 10.427], [1.099, 5.573, 11.441], [5.93, 3.479, 10.53], [2.152, 6.807, 11.202], [2.037, 1.656, 12.4], [10.331, 5.324, 7.527], [7.748, 7.769, 12.219], [0.732, 5.151, 9.908], [8.85, 2.482, 9.316], [4.21, 5.416, 10.432], [3.7, 4.014, 5.848], [5.63, 8.495, 9.107], [6.999, 5.099, 18.167], [1.808, 7.419, 22.388], [5.306, 0.736, 23.916], [0.058, 1.05, 22.089], [5.304, 3.544, 23.853], [3.131, 5.555, 18.873], [8.809, 2.169, 22.383], [3.38, 9.063, 19.745], [10.493, 3.255, 14.831], [1.806, 0.737, 23.911], [3.748, 3.965, 19.792], [10.422, 7.57, 18.186], [5.309, 8.797, 23.862], [5.309, 7.42, 22.392], [1.933, 5.174, 16.368], [6.174, 10.283, 18.752], [3.559, 10.085, 23.487], [1.834, 7.72, 20.18], [0.059, 10.087, 23.485], [5.417, 4.966, 20.175], [3.557, 1.051, 22.095], [8.808, 5.984, 23.913], [5.303, 5.983, 23.915], [7.062, 8.828, 21.91], [1.608, 1.223, 18.483], [0.057, 6.303, 22.093], [5.208, 1.403, 17.994], [5.246, 8.019, 20.243], [1.806, 5.983, 23.909], [3.557, 6.304, 22.093], [1.804, 3.544, 23.848], [7.057, 6.304, 22.1], [5.809, 4.377, 15.485], [3.551, 3.573, 21.898], [0.055, 4.833, 23.478], [3.445, 8.044, 18.048], [0.057, 8.824, 21.907], [8.717, 4.91, 19.984], [0.512, 3.856, 16.664], [3.554, 4.833, 23.479], [5.306, 2.169, 22.386], [8.702, 2.421, 20.333], [7.982, 2.682, 15.003], [7.059, 10.086, 23.491], [5.346, 2.333, 20.244], [1.806, 2.168, 22.38], [7.17, 8.911, 19.743], [1.811, 8.795, 23.857], [8.806, 3.545, 23.852], [0.052, 3.574, 21.895], [0.07, 8.99, 19.688], [7.335, 3.922, 16.536], [10.288, 3.609, 19.837], [8.862, 10.058, 19.7], [7.056, 3.578, 21.9], [7.058, 1.054, 22.102], [8.809, 8.796, 23.865], [9.087, 5.014, 16.652], [1.653, 7.977, 16.192], [7.056, 4.834, 23.484], [6.964, 3.707, 19.792], [1.804, 6.695, 17.759], [8.896, 7.565, 20.301], [8.812, 0.738, 23.913], [8.835, 6.258, 18.486], [1.768, 2.667, 20.082], [4.171, 3.151, 18.067], [3.455, 0.281, 18.346], [7.03, 2.54, 18.012], [3.566, 8.827, 21.906], [10.247, 2.458, 18.162], [8.809, 7.423, 22.393], [10.48, 8.972, 15.228], [3.673, 3.447, 15.812], [6.045, 2.833, 13.775], [8.92, 7.203, 10.255], [1.695, 10.272, 20.09], [5.039, 1.465, 16.076], [1.895, 2.333, 16.82], [8.723, 0.638, 17.58], [3.019, 9.643, 12.385], [4.419, 7.383, 12.313], [0.4, 10.239, 17.909], [5.231, 6.546, 18.453], [8.455, 6.01, 13.618], [0.392, 5.049, 18.537], [3.182, 9.625, 16.139], [7.372, 7.658, 18.205]]}, "structure_after_r2SCAN": {"cell_angstrom": [10.5, 10.5, 29.0], "elements": "O O O O O Si O Si O O O O Si O Si O Si O Si O O O O Si O Si Si Si O Si O O O Si O Si Si O Si Si O O Si O O Si O Si O O O O O O O Si Si O O O O Si O O O O O O Si O O Si O Hf O O O O Hf Hf O O Hf O O Hf O O Hf O Hf O O O O O Hf O Hf O O O O O O O Hf O O O Hf Hf Hf O O Hf O Hf Hf O O O Hf Hf Hf O O O O O O Hf Hf Hf O O Hf O O O O O O Hf Pb Ca Ca Pb O O O Pb O O O Ca Pb O Ca O", "tags": "0001011101010110011000000001011011100000001011011100110001011111101111011222212112112211212122221211222212212112211212122211112221121112111112121111111111111111", "positions_angstrom": [[1.98, 3.914, 7.844], [7.871, 2.614, 7.962], [5.545, 5.747, 6.466], [7.392, 5.761, 9.868], [4.013, 0.08, 5.886], [1.678, 0.315, 12.824], [3.32, 3.156, 10.496], [2.713, 3.211, 12.048], [9.98, 6.447, 5.084], [9.296, 1.871, 12.904], [4.756, 4.007, 8.234], [9.112, 1.174, 15.573], [0.583, 4.335, 8.574], [6.741, 9.232, 10.076], [3.747, 6.947, 10.957], [0.914, 9.46, 8.824], [7.845, 2.907, 6.347], [3.785, 3.437, 13.199], [2.188, 10.374, 9.463], [8.814, 4.104, 5.826], [8.344, 1.584, 5.512], [6.611, 7.559, 8.143], [1.002, 4.284, 5.431], [5.262, 9.753, 6.502], [1.362, 9.98, 6.31], [8.335, 0.04, 6.034], [10.143, 5.045, 5.925], [9.374, 0.702, 11.769], [5.351, 8.254, 5.879], [7.252, 4.497, 10.814], [0.266, 10.377, 12.031], [2.798, 0.661, 8.138], [1.645, 4.459, 12.154], [6.962, 9.225, 11.71], [1.376, 10.842, 14.412], [9.176, 7.733, 5.723], [5.084, 4.227, 6.664], [10.095, 8.07, 7.02], [2.203, 3.553, 6.256], [0.196, 9.522, 7.375], [6.27, 3.27, 6.096], [4.989, 9.603, 8.089], [9.201, 2.385, 14.447], [9.394, 0.018, 7.289], [9.179, 1.1, 10.18], [4.522, 4.043, 9.853], [2.123, 1.965, 5.951], [4.278, 8.929, 13.096], [8.076, 10.314, 12.106], [7.293, 4.782, 12.397], [6.756, 10.362, 6.373], [8.835, 9.25, 5.105], [4.37, 7.954, 9.839], [4.482, 8.868, 14.647], [10.26, 2.956, 8.747], [2.582, 0.539, 6.538], [6.294, 7.138, 6.596], [5.578, 9.66, 12.384], [7.734, 7.048, 5.915], [10.157, 6.336, 11.917], [8.428, 3.446, 10.471], [1.04, 5.724, 11.365], [5.893, 3.573, 10.598], [2.129, 6.904, 11.068], [1.955, 1.795, 12.227], [10.331, 5.324, 7.527], [7.615, 7.779, 11.979], [0.678, 5.196, 9.879], [8.852, 2.454, 9.3], [4.259, 5.528, 10.422], [3.7, 4.014, 5.848], [5.668, 8.541, 9.088], [6.91, 5.607, 17.817], [1.723, 8.001, 22.044], [5.221, 1.318, 23.571], [-0.027, 1.632, 21.745], [5.22, 4.125, 23.509], [3.072, 6.02, 18.462], [8.724, 2.751, 22.039], [3.27, 9.574, 19.431], [10.366, 3.456, 14.72], [1.721, 1.318, 23.566], [3.722, 4.472, 19.421], [10.329, 8.1, 17.83], [5.224, 9.378, 23.517], [5.224, 8.002, 22.048], [1.829, 5.693, 15.975], [6.584, 10.947, 18.106], [3.474, 10.667, 23.143], [1.715, 8.242, 19.834], [-0.025, 10.669, 23.141], [5.327, 5.542, 19.851], [3.472, 1.633, 21.751], [8.723, 6.566, 23.569], [5.218, 6.565, 23.571], [6.977, 9.41, 21.566], [1.561, 1.742, 18.22], [-0.027, 6.885, 21.749], [5.162, 1.914, 17.591], [5.195, 8.713, 19.799], [1.721, 6.565, 23.564], [3.472, 6.885, 21.749], [1.719, 4.126, 23.504], [6.972, 6.886, 21.756], [5.718, 4.904, 15.099], [3.466, 4.155, 21.554], [-0.03, 5.414, 23.133], [3.345, 8.568, 17.743], [-0.028, 9.406, 21.563], [8.641, 5.493, 19.644], [0.468, 4.367, 16.371], [3.469, 5.415, 23.135], [5.222, 2.751, 22.042], [8.616, 2.982, 19.939], [7.802, 3.173, 14.702], [6.974, 10.668, 23.147], [5.304, 2.881, 19.89], [1.722, 2.75, 22.035], [7.105, 9.419, 19.37], [1.726, 9.376, 23.512], [8.721, 4.127, 23.508], [-0.032, 4.156, 21.55], [0.011, 9.479, 19.37], [7.23, 4.5, 16.15], [10.216, 4.204, 19.534], [8.805, 10.681, 19.395], [6.971, 4.159, 21.556], [6.973, 1.636, 21.757], [8.724, 9.378, 23.521], [9.034, 5.526, 16.344], [1.61, 8.448, 15.87], [6.971, 5.416, 23.14], [6.87, 4.274, 19.46], [1.732, 7.192, 17.409], [8.786, 8.207, 19.929], [8.728, 1.319, 23.568], [8.744, 6.774, 18.099], [1.712, 3.219, 19.726], [4.437, 3.793, 17.681], [3.483, 0.812, 18.13], [7.113, 3.014, 17.604], [3.481, 9.409, 21.561], [10.184, 2.97, 17.883], [8.724, 8.004, 22.049], [10.323, 9.438, 15.261], [3.618, 4.036, 15.466], [5.941, 3.231, 13.398], [8.916, 7.281, 9.985], [1.6, 10.797, 19.754], [4.861, 1.862, 15.737], [1.939, 2.95, 16.682], [8.638, 1.4, 17.685], [2.933, 9.782, 12.612], [4.258, 7.434, 12.399], [0.22, 10.815, 17.633], [5.138, 7.064, 18.053], [8.463, 6.326, 13.442], [0.345, 5.579, 18.204], [3.201, 10.086, 15.819], [7.282, 8.167, 17.855]]}, "run_times": ["melt and quench of 2 cells with the learned potential PET-MAD, 64 runs (160 atoms): 2,418 to 5,605 s each on 4 vCPUs (AMD EPYC, Intel Xeon).", "r²SCAN relaxation, 128 runs (160 atoms): 101 to 1,026 s each on 16 vCPUs (AMD EPYC, Intel Xeon).", "HSE06 single point, 4 runs (160 atoms): 413 to 654 s each on 16 vCPUs (AMD EPYC)."]}